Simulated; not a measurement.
{"formula": "K3B6O10Br", "space_group": "R3m", "property": "an insulator's quasiparticle gap, as photoemission measures it", "method": {"name": "a repeat of G₀W₀, starting from the crystal as relaxed in r²SCAN", "program": "VASP 6.6.1", "settings": {"start": "r²SCAN"}, "as_run": ["G₀W₀ was repeated only on a coarser k-mesh and with the smaller bases, with no estimate of the repeat's own error. The corrections for finer meshes and for the largest basis are our DFT code's in both results, and are unchecked."], "by_quantity": ["band gap, least direct gap: G₀W₀ from r²SCAN"], "the_first_calculation_in_general": "One step of many-body perturbation theory corrects a starting functional's band edges for screened exchange and correlation. Excitons, phonons and spin–orbit coupling, which usually lower absorption edges, are left out. Started from r²SCAN it averaged 0.1 eV above 24 simple solids' measured gaps, and started from HSE06 0.3, scattering by 0.2. From r²SCAN, shallow filled d levels left gaps too narrow, by 1.4 eV in CuCl and 0.5 in ZnO, probably partly because our basis is incomplete. Our DFT code calculates the quasiparticle levels. Our own scripts extrapolate them in plane waves and k-points, interpolate the corrections onto the crystal's denser bands, and for heavy atoms may estimate spin–orbit coupling from its effect in r²SCAN."}, "notes": ["VASP repeated G₀W₀ from r²SCAN on the ground state's structure, with its own PAW files, on 4 k-points. VASP also repeated the runs that extrapolate the basis, up to a cutoff of 165 eV in the screening, on a coarse mesh. The corrections for finer meshes and higher cutoffs are our DFT code's."], "caution": "Some of these results are doubtful; see the notes after them.", "values": {"band_gap_by_G₀W₀_from_r²SCAN_in_eV": 8.58, "least_direct_gap_by_G₀W₀_from_r²SCAN_in_eV": 8.58, "excess_of_the_least_direct_gap_over_the_band_gap_by_G₀W₀_from_r²SCAN_in_eV": 0}, "structure": {"cell": {"a": 10.114, "c": 8.859}, "sites": [["K", "9b", 0.1527, 0.8473, 0], ["B", "9b", 0.1501, 0.8499, 0.5538], ["B", "9b", 0.2461, 0.7539, 0.3359], ["O", "3a", 0, 0, 0.6624], ["O", "9b", 0.2222, 0.7778, 0.4928], ["O", "18c", 0.1002, 0.4328, 0.2572], ["Br", "3a", 0, 0, 0.2205]], "relaxed_in": "r²SCAN", "starting_structure": "a measured one from the Crystallography Open Database"}, "notes_on_the_results": {"notes": ["Band gap by G₀W₀: 8.58 eV with VASP's runs in place of those of our DFT code, against 8.57 from our DFT code alone.", "G₀W₀ was repeated only on a coarser k-mesh and with the smaller bases, with no estimate of the repeat's own error. The corrections for finer meshes and for the largest basis are our DFT code's in both results, and are unchecked."]}, "run_times": {"this_calculation": ["VASP, G₀W₀@r²SCAN quasiparticle energies with their ground state, 3 runs (20 atoms, 4 k-points): from 3.6 min (704 bands, 105 eV screening cutoff) to 13 min (1,328 bands, 165 eV screening cutoff) on 16 vCPUs, summing to 21 min."]}}